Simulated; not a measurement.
{"material": "amorphous Sr₀.₈Nb₀.₂O₁.₃ on GaN", "family": "amorphous insulators on GaN and silicon carbide", "design": {"channel": "GaN", "host": "Sr", "guest": "Nb", "share": 0.2, "nitrogen": 0}, "what": "one periodic stack of amorphous Sr₀.₈Nb₀.₂O₁.₃ and GaN(0001), with two interfaces", "formula": "Ga120Nb10Sr40H18N120O74", "method": "Quenched from the melt with the learned potential PET-MAD, and partly relaxed in r²SCAN with the channel's inner planes held. The barriers use this stack's line-up, HSE06 edges for the channel, and dielectric-dependent PBE0 edges for the vibrating glass. The channel is two mirrored halves, whose backs are capped with hydrogen and face each other across a gap.", "check_against_measurements": {"summary": "Barriers for holes were compared with 18 photoemission values from three groups, mostly of simple oxides on GaN. A change of insulator within one group's values was 0.63 eV off, against 1.03 eV for predicting no change, but among the metal oxides alone it was hardly better than predicting no change. Barriers for electrons failed the same check (1.6 eV off, no better than no change), and oxynitrides, the interface's own dipole and the other properties are unchecked.", "properties": {"barrier for holes": {"bar": "missed, with an error in a change of 0.63 eV, where 0.5 was allowed and predicting no change gives 1.03", "least_change_taken_as_resolved": "0.65 eV"}}, "failed": {"barrier for electrons": "an error in a change of 1.63 eV, against a bar of 0.50 and 1.60 for predicting no change"}}, "known_limit": "Against 12 measured cases on GaN and SiC, ten of this method's conduction edges were within about 0.8 eV, as often high as low. MgO's was about 3 eV too low, and that of an oxide of Al and Ti 1.5 eV too high. So a change in the barrier for electrons between insulators was no better than predicting none.", "caveats": ["By our own rule, a cell is partly crystallised if its cations' strongest Bragg peak is over half a perfect crystal's. Glassy ones have 0.15 to 0.4 of it, and some lie between.", "The hybrid's gaps of these glasses can miss those of real films by about 2 eV either way. Silica's is 9.9 eV against a measured 8.9 (Afanas'ev and Stesmans, 2000), and MgO's barriers on GaN are 2.3 eV for holes and 0.1 for electrons, against a measured 1.2 and 2.8 (Supardan and colleagues, 2019)."], "quench_ps": 13.8, "partly_crystallised": false, "strongest_bragg_peak_of_the_cations": 0.242, "barriers_ev": {"electrons": 0.918, "holes": 0.96}, "r2scan_gap_at_one_k_point_ev": 2.165, "largest_force_left_ev_angstrom": 0.106, "structure_from_learned_potential": {"lattice_angstrom": [[9.567, 5.524, 0.0], [-9.567, 5.524, 0.0], [0.0, 0.0, 53.89]], "sites_fractional": [["Ga", 0.0026, 0.5155, 0.5231], ["Ga", 0.1733, 0.8537, 0.5192], ["Ga", 0.9837, 0.9806, 0.5226], ["Ga", 0.1631, 0.3271, 0.5226], ["Ga", 0.3366, 0.6655, 0.5231], ["Ga", 0.3117, 0.1427, 0.5206], ["Ga", 0.4984, 0.4988, 0.5238], ["Ga", 0.6732, 0.8337, 0.5111], ["Ga", 0.4976, 0.9979, 0.5221], ["Ga", 0.6577, 0.3246, 0.5241], ["Ga", 0.8337, 0.6674, 0.5112], ["Ga", 0.8257, 0.1639, 0.5236], ["N", 0.1734, 0.6784, 0.5102], ["N", 0.3434, 0.0018, 0.5059], ["N", 0.152, 0.1568, 0.5092], ["N", 0.3312, 0.4963, 0.5099], ["N", 0.5025, 0.8312, 0.5088], ["N", 0.4878, 0.3244, 0.5116], ["N", 0.6629, 0.6609, 0.5066], ["N", 0.8347, 0.0062, 0.5074], ["N", 0.6637, 0.1652, 0.5095], ["N", 0.8269, 0.4954, 0.509], ["N", 0.0, 0.8315, 0.5063], ["N", 0.997, 0.3386, 0.5118], ["Ga", 0.1678, 0.6681, 0.4735], ["Ga", 0.3354, 0.0011, 0.4712], ["Ga", 0.1653, 0.1663, 0.4732], ["Ga", 0.3328, 0.4992, 0.4737], ["Ga", 0.4965, 0.8334, 0.4722], ["Ga", 0.4983, 0.3315, 0.4743], ["Ga", 0.6636, 0.6634, 0.4701], ["Ga", 0.8373, 0.005, 0.4716], ["Ga", 0.6662, 0.1661, 0.4735], ["Ga", 0.8326, 0.495, 0.4722], ["Ga", 0.0029, 0.8363, 0.4707], ["Ga", 0.9998, 0.3339, 0.4743], ["N", 0.0, 0.5, 0.4606], ["N", 0.1667, 0.8333, 0.4606], ["N", 0.0, 0.0, 0.4606], ["N", 0.1667, 0.3333, 0.4606], ["N", 0.3333, 0.6667, 0.4606], ["N", 0.3333, 0.1667, 0.4606], ["N", 0.5, 0.5, 0.4606], ["N", 0.6667, 0.8333, 0.4606], ["N", 0.5, 0.0, 0.4606], ["N", 0.6667, 0.3333, 0.4606], ["N", 0.8333, 0.6667, 0.4606], ["N", 0.8333, 0.1667, 0.4606], ["Ga", 0.0, 0.5, 0.4243], ["Ga", 0.1667, 0.8333, 0.4243], ["Ga", 0.0, 0.0, 0.4243], ["Ga", 0.1667, 0.3333, 0.4243], ["Ga", 0.3333, 0.6667, 0.4243], ["Ga", 0.3333, 0.1667, 0.4243], ["Ga", 0.5, 0.5, 0.4243], ["Ga", 0.6667, 0.8333, 0.4243], ["Ga", 0.5, 0.0, 0.4243], ["Ga", 0.6667, 0.3333, 0.4243], ["Ga", 0.8333, 0.6667, 0.4243], ["Ga", 0.8333, 0.1667, 0.4243], ["N", 0.1667, 0.6667, 0.4124], ["N", 0.3333, 1.0, 0.4124], ["N", 0.1667, 0.1667, 0.4124], ["N", 0.3333, 0.5, 0.4124], ["N", 0.5, 0.8333, 0.4124], ["N", 0.5, 0.3333, 0.4124], ["N", 0.6667, 0.6667, 0.4124], ["N", 0.8333, 1.0, 0.4124], ["N", 0.6667, 0.1667, 0.4124], ["N", 0.8333, 0.5, 0.4124], ["N", 0.0, 0.8333, 0.4124], ["N", 1.0, 0.3333, 0.4124], ["Ga", 0.1667, 0.6667, 0.3761], ["Ga", 0.3333, 1.0, 0.3761], ["Ga", 0.1667, 0.1667, 0.3761], ["Ga", 0.3333, 0.5, 0.3761], ["Ga", 0.5, 0.8333, 0.3761], ["Ga", 0.5, 0.3333, 0.3761], ["Ga", 0.6667, 0.6667, 0.3761], ["Ga", 0.8333, 1.0, 0.3761], ["Ga", 0.6667, 0.1667, 0.3761], ["Ga", 0.8333, 0.5, 0.3761], ["Ga", 0.0, 0.8333, 0.3761], ["Ga", 1.0, 0.3333, 0.3761], ["N", 0.0, 0.5, 0.3642], ["N", 0.1667, 0.8333, 0.3642], ["N", 0.0, 0.0, 0.3642], ["N", 0.1667, 0.3333, 0.3642], ["N", 0.3333, 0.6667, 0.3642], ["N", 0.3333, 0.1667, 0.3642], ["N", 0.5, 0.5, 0.3642], ["N", 0.6667, 0.8333, 0.3642], ["N", 0.5, 0.0, 0.3642], ["N", 0.6667, 0.3333, 0.3642], ["N", 0.8333, 0.6667, 0.3642], ["N", 0.8333, 0.1667, 0.3642], ["Ga", 0.0, 0.5, 0.3279], ["Ga", 0.1667, 0.8333, 0.3279], ["Ga", 0.0, 0.0, 0.3279], ["Ga", 0.1667, 0.3333, 0.3279], ["Ga", 0.3333, 0.6667, 0.3279], ["Ga", 0.3333, 0.1667, 0.3279], ["Ga", 0.5, 0.5, 0.3279], ["Ga", 0.6667, 0.8333, 0.3279], ["Ga", 0.5, 0.0, 0.3279], ["Ga", 0.6667, 0.3333, 0.3279], ["Ga", 0.8333, 0.6667, 0.3279], ["Ga", 0.8333, 0.1667, 0.3279], ["N", 0.1667, 0.6667, 0.316], ["N", 0.3333, 1.0, 0.316], ["N", 0.1667, 0.1667, 0.316], ["N", 0.3333, 0.5, 0.316], ["N", 0.5, 0.8333, 0.316], ["N", 0.5, 0.3333, 0.316], ["N", 0.6667, 0.6667, 0.316], ["N", 0.8333, 1.0, 0.316], ["N", 0.6667, 0.1667, 0.316], ["N", 0.8333, 0.5, 0.316], ["N", 0.0, 0.8333, 0.316], ["N", 1.0, 0.3333, 0.316], ["H", 0.3333, 1.0, 0.2971], ["H", 0.1667, 0.1667, 0.2971], ["H", 0.3333, 0.5, 0.2971], ["H", 0.5, 0.8333, 0.2971], ["H", 0.6667, 0.6667, 0.2971], ["H", 0.6667, 0.1667, 0.2971], ["H", 0.8333, 0.5, 0.2971], ["H", 0.0, 0.8333, 0.2971], ["H", 1.0, 0.3333, 0.2971], ["Ga", 0.9837, 0.4869, 0.9971], ["Ga", 0.1694, 0.8441, 0.9994], ["Ga", 0.9982, 0.9974, 0.9993], ["Ga", 0.169, 0.3345, 0.9966], ["Ga", 0.3408, 0.668, 0.9993], ["Ga", 0.3367, 0.1693, 0.0058], ["Ga", 0.506, 0.5085, 0.9967], ["Ga", 0.6672, 0.8508, 0.0046], ["Ga", 0.5212, 0.0027, 0.0009], ["Ga", 0.6503, 0.318, 0.9987], ["Ga", 0.8386, 0.6754, 0.0012], ["Ga", 0.8198, 0.1514, 0.0015], ["N", 0.1631, 0.6654, 0.0087], ["N", 0.3462, 0.004, 0.011], ["N", 0.1665, 0.1655, 0.011], ["N", 0.3348, 0.4986, 0.0109], ["N", 0.4928, 0.8301, 0.0149], ["N", 0.4988, 0.3401, 0.0122], ["N", 0.669, 0.6776, 0.0112], ["N", 0.8428, 0.003, 0.0146], ["N", 0.6695, 0.173, 0.0143], ["N", 0.8211, 0.4951, 0.0106], ["N", 0.0059, 0.8389, 0.0133], ["N", 0.9952, 0.3252, 0.0098], ["Ga", 0.1659, 0.6658, 0.0464], ["Ga", 0.3349, 0.9986, 0.0484], ["Ga", 0.1645, 0.1669, 0.0481], ["Ga", 0.3339, 0.4996, 0.0471], ["Ga", 0.498, 0.8322, 0.0498], ["Ga", 0.5023, 0.3366, 0.0485], ["Ga", 0.6665, 0.667, 0.0478], ["Ga", 0.8354, 0.001, 0.0497], ["Ga", 0.6672, 0.168, 0.0494], ["Ga", 0.832, 0.4987, 0.0472], ["Ga", 0.0008, 0.8344, 0.0487], ["Ga", 0.9999, 0.3328, 0.0469], ["N", 0.0, 0.5, 0.0601], ["N", 0.1667, 0.8333, 0.0601], ["N", 0.0, 0.0, 0.0601], ["N", 0.1667, 0.3333, 0.0601], ["N", 0.3333, 0.6667, 0.0601], ["N", 0.3333, 0.1667, 0.0601], ["N", 0.5, 0.5, 0.0601], ["N", 0.6667, 0.8333, 0.0601], ["N", 0.5, 0.0, 0.0601], ["N", 0.6667, 0.3333, 0.0601], ["N", 0.8333, 0.6667, 0.0601], ["N", 0.8333, 0.1667, 0.0601], ["Ga", 0.0, 0.5, 0.0964], ["Ga", 0.1667, 0.8333, 0.0964], ["Ga", 0.0, 0.0, 0.0964], ["Ga", 0.1667, 0.3333, 0.0964], ["Ga", 0.3333, 0.6667, 0.0964], ["Ga", 0.3333, 0.1667, 0.0964], ["Ga", 0.5, 0.5, 0.0964], ["Ga", 0.6667, 0.8333, 0.0964], ["Ga", 0.5, 0.0, 0.0964], ["Ga", 0.6667, 0.3333, 0.0964], ["Ga", 0.8333, 0.6667, 0.0964], ["Ga", 0.8333, 0.1667, 0.0964], ["N", 0.1667, 0.6667, 0.1083], ["N", 0.3333, 1.0, 0.1083], ["N", 0.1667, 0.1667, 0.1083], ["N", 0.3333, 0.5, 0.1083], ["N", 0.5, 0.8333, 0.1083], ["N", 0.5, 0.3333, 0.1083], ["N", 0.6667, 0.6667, 0.1083], ["N", 0.8333, 1.0, 0.1083], ["N", 0.6667, 0.1667, 0.1083], ["N", 0.8333, 0.5, 0.1083], ["N", 0.0, 0.8333, 0.1083], ["N", 1.0, 0.3333, 0.1083], ["Ga", 0.1667, 0.6667, 0.1446], ["Ga", 0.3333, 1.0, 0.1446], ["Ga", 0.1667, 0.1667, 0.1446], ["Ga", 0.3333, 0.5, 0.1446], ["Ga", 0.5, 0.8333, 0.1446], ["Ga", 0.5, 0.3333, 0.1446], ["Ga", 0.6667, 0.6667, 0.1446], ["Ga", 0.8333, 1.0, 0.1446], ["Ga", 0.6667, 0.1667, 0.1446], ["Ga", 0.8333, 0.5, 0.1446], ["Ga", 0.0, 0.8333, 0.1446], ["Ga", 1.0, 0.3333, 0.1446], ["N", 0.0, 0.5, 0.1565], ["N", 0.1667, 0.8333, 0.1565], ["N", 0.0, 0.0, 0.1565], ["N", 0.1667, 0.3333, 0.1565], ["N", 0.3333, 0.6667, 0.1565], ["N", 0.3333, 0.1667, 0.1565], ["N", 0.5, 0.5, 0.1565], ["N", 0.6667, 0.8333, 0.1565], ["N", 0.5, 0.0, 0.1565], ["N", 0.6667, 0.3333, 0.1565], ["N", 0.8333, 0.6667, 0.1565], ["N", 0.8333, 0.1667, 0.1565], ["Ga", 0.0, 0.5, 0.1928], ["Ga", 0.1667, 0.8333, 0.1928], ["Ga", 0.0, 0.0, 0.1928], ["Ga", 0.1667, 0.3333, 0.1928], ["Ga", 0.3333, 0.6667, 0.1928], ["Ga", 0.3333, 0.1667, 0.1928], ["Ga", 0.5, 0.5, 0.1928], ["Ga", 0.6667, 0.8333, 0.1928], ["Ga", 0.5, 0.0, 0.1928], ["Ga", 0.6667, 0.3333, 0.1928], ["Ga", 0.8333, 0.6667, 0.1928], ["Ga", 0.8333, 0.1667, 0.1928], ["N", 0.1667, 0.6667, 0.2047], ["N", 0.3333, 1.0, 0.2047], ["N", 0.1667, 0.1667, 0.2047], ["N", 0.3333, 0.5, 0.2047], ["N", 0.5, 0.8333, 0.2047], ["N", 0.5, 0.3333, 0.2047], ["N", 0.6667, 0.6667, 0.2047], ["N", 0.8333, 1.0, 0.2047], ["N", 0.6667, 0.1667, 0.2047], ["N", 0.8333, 0.5, 0.2047], ["N", 0.0, 0.8333, 0.2047], ["N", 1.0, 0.3333, 0.2047], ["H", 0.3333, 1.0, 0.2236], ["H", 0.1667, 0.1667, 0.2236], ["H", 0.3333, 0.5, 0.2236], ["H", 0.5, 0.8333, 0.2236], ["H", 0.6667, 0.6667, 0.2236], ["H", 0.6667, 0.1667, 0.2236], ["H", 0.8333, 0.5, 0.2236], ["H", 0.0, 0.8333, 0.2236], ["H", 1.0, 0.3333, 0.2236], ["O", 0.6361, 0.5509, 0.85], ["O", 0.0467, 0.6217, 0.8721], ["O", 0.2843, 0.1883, 0.6754], ["O", 0.8007, 0.1315, 0.5571], ["Sr", 0.7059, 0.606, 0.7242], ["O", 0.7678, 0.718, 0.8092], ["Sr", 0.37, 0.213, 0.7764], ["Sr", 0.4372, 0.7155, 0.6288], ["O", 0.6194, 0.8381, 0.6607], ["O", 0.5427, 0.698, 0.9079], ["O", 0.813, 0.4765, 0.9084], ["O", 0.6761, 0.3362, 0.5574], ["O", 0.883, 0.83, 0.8638], ["O", 0.958, 0.9818, 0.966], ["Sr", 0.6247, 0.8629, 0.5654], ["O", 0.2245, 0.8776, 0.6625], ["Sr", 0.7848, 0.584, 0.5662], ["Sr", 0.4337, 0.585, 0.7739], ["O", 0.5665, 0.6578, 0.7004], ["O", 0.1111, 0.8547, 0.8251], ["O", 0.008, 0.5663, 0.5556], ["O", 0.1567, 0.722, 0.7093], ["O", 0.7964, 0.0149, 0.8123], ["Nb", 0.295, 0.998, 0.8283], ["Sr", 0.0282, 0.926, 0.7421], ["O", 0.4309, 0.5143, 0.8186], ["O", 0.3253, 0.6969, 0.7531], ["Sr", 0.7092, 0.6225, 0.8928], ["Nb", 0.141, 0.3217, 0.7333], ["Sr", 0.3327, 0.0373, 0.7025], ["Sr", 0.7463, 0.4851, 0.9505], ["O", 0.5339, 0.007, 0.706], ["O", 0.0194, 0.2189, 0.6097], ["Sr", 0.8269, 0.0205, 0.6281], ["O", 0.6909, 0.7298, 0.7619], ["O", 0.8419, 0.8102, 0.9223], ["Sr", 0.2245, 0.7662, 0.5761], ["O", 0.3456, 0.942, 0.9026], ["O", 0.7832, 0.5877, 0.6072], ["Nb", 0.7759, 0.6087, 0.78], ["Sr", 0.372, 0.7462, 0.8842], ["O", 0.6072, 0.0496, 0.8776], ["O", 0.9967, 0.3574, 0.7396], ["O", 0.0034, 0.5717, 0.6589], ["O", 0.1806, 0.8955, 0.9661], ["O", 0.259, 0.1465, 0.8164], ["O", 0.1427, 0.9261, 0.6045], ["O", 0.0382, 0.1353, 0.7227], ["Nb", 0.161, 0.6978, 0.675], ["O", 0.2919, 0.6426, 0.6683], ["O", 0.3905, 0.701, 0.9665], ["O", 0.8846, 0.8709, 0.6525], ["O", 0.468, 0.9669, 0.5552], ["Sr", 0.0163, 0.172, 0.9348], ["O", 0.5484, 0.5241, 0.9638], ["Nb", 0.0074, 0.5282, 0.902], ["Sr", 0.7892, 0.1126, 0.7188], ["Sr", 0.1187, 0.4168, 0.6368], ["Sr", 0.4141, 0.7356, 0.7104], ["O", 0.3531, 0.8982, 0.8512], ["O", 0.54, 0.182, 0.6296], ["Sr", 0.2966, 0.0846, 0.635], ["Sr", 0.1717, 0.6794, 0.9531], ["O", 0.6843, 0.5824, 0.6668], ["O", 0.5607, 0.7725, 0.8528], ["O", 0.8821, 0.7086, 0.9682], ["Sr", 0.3439, 0.484, 0.5812], ["Sr", 0.0786, 0.5983, 0.751], ["Sr", 0.6018, 0.1385, 0.5849], ["O", 0.5679, 0.7841, 0.801], ["O", 0.2469, 0.4397, 0.7084], ["O", 0.8524, 0.1388, 0.6717], ["O", 0.2732, 0.079, 0.8637], ["O", 0.9637, 0.3441, 0.9], ["O", 0.5069, 0.2304, 0.9], ["O", 0.5859, 0.2461, 0.9669], ["O", 0.1634, 0.3033, 0.5564], ["O", 0.8717, 0.5413, 0.7972], ["O", 0.6103, 0.9253, 0.6061], ["Sr", 0.0761, 0.0567, 0.5771], ["O", 0.4052, 0.0097, 0.8002], ["Sr", 0.3668, 0.5214, 0.9386], ["Sr", 0.4007, 0.4453, 0.6754], ["O", 0.9012, 0.6703, 0.7522], ["Sr", 0.613, 0.0643, 0.662], ["Nb", 0.4513, 0.082, 0.8775], ["O", 0.186, 0.3341, 0.9634], ["Sr", 0.9931, 0.9904, 0.8241], ["O", 0.78, 0.0453, 0.9233], ["Nb", 0.7251, 0.7638, 0.6748], ["Sr", 0.0286, 0.0733, 0.6794], ["Sr", 0.3615, 0.0915, 0.9386], ["Nb", 0.7481, 0.9079, 0.7823], ["O", 0.1929, 0.9912, 0.5442], ["O", 0.6945, 0.9997, 0.7596], ["O", 0.668, 0.9965, 0.9803], ["Sr", 0.416, 0.323, 0.8464], ["O", 0.5084, 0.1686, 0.8433], ["O", 0.8507, 0.8406, 0.703], ["Sr", 0.4393, 0.9397, 0.7601], ["O", 0.2847, 0.0334, 0.7454], ["Sr", 0.7247, 0.2157, 0.9138], ["Sr", 0.9864, 0.3469, 0.5749], ["Sr", 0.6615, 0.8364, 0.946], ["Nb", 0.5927, 0.6678, 0.8298], ["Sr", 0.6035, 0.4318, 0.6299], ["O", 0.3591, 0.6716, 0.5564], ["O", 0.395, 0.4723, 0.6303], ["Sr", 0.7448, 0.9237, 0.8856], ["O", 0.8796, 0.8863, 0.5509], ["O", 0.5501, 0.5525, 0.5558], ["Sr", 0.1002, 0.8773, 0.8856], ["O", 0.938, 0.9582, 0.7787], ["O", 0.0332, 0.7224, 0.9237], ["O", 0.6093, 0.4566, 0.7689], ["O", 0.2106, 0.589, 0.6062], ["O", 0.1244, 0.0215, 0.9251], ["Nb", 0.9944, 0.8528, 0.9429], ["Sr", 0.9727, 0.7387, 0.6299], ["Sr", 0.9013, 0.6391, 0.8388], ["O", 0.194, 0.5882, 0.9146], ["O", 0.258, 0.3432, 0.7599], ["O", 0.9554, 0.4709, 0.9639], ["Sr", 0.5846, 0.9924, 0.8299]]}, "structure_after_r2scan": {"lattice_angstrom": [[9.567, 5.524, 0.0], [-9.567, 5.524, 0.0], [0.0, 0.0, 53.89]], "sites_fractional": [["Ga", 0.0027, 0.5131, 0.5228], ["Ga", 0.1741, 0.8536, 0.5194], ["Ga", 0.9849, 0.9806, 0.5224], ["Ga", 0.1636, 0.3252, 0.5223], ["Ga", 0.3357, 0.6639, 0.5227], ["Ga", 0.3125, 0.1429, 0.5206], ["Ga", 0.4996, 0.4989, 0.5235], ["Ga", 0.673, 0.8336, 0.511], ["Ga", 0.4972, 0.9965, 0.5219], ["Ga", 0.6568, 0.3226, 0.5236], ["Ga", 0.8343, 0.669, 0.5119], ["Ga", 0.8257, 0.1622, 0.5233], ["N", 0.1728, 0.6778, 0.5103], ["N", 0.3433, 0.0015, 0.5059], ["N", 0.1529, 0.1556, 0.509], ["N", 0.3314, 0.4951, 0.5098], ["N", 0.502, 0.8302, 0.5086], ["N", 0.488, 0.3241, 0.5114], ["N", 0.6633, 0.6611, 0.5066], ["N", 0.8353, 0.0051, 0.5073], ["N", 0.6637, 0.1637, 0.5093], ["N", 0.827, 0.496, 0.5092], ["N", 0.0013, 0.8316, 0.5063], ["N", 0.9974, 0.3371, 0.5116], ["Ga", 0.1678, 0.6684, 0.4736], ["Ga", 0.3355, 0.0011, 0.4713], ["Ga", 0.1654, 0.1661, 0.4731], ["Ga", 0.3328, 0.4989, 0.4736], ["Ga", 0.4964, 0.8334, 0.4722], ["Ga", 0.498, 0.3312, 0.4742], ["Ga", 0.6639, 0.6633, 0.4703], ["Ga", 0.8375, 0.0051, 0.4716], ["Ga", 0.6661, 0.1659, 0.4735], ["Ga", 0.8325, 0.4955, 0.4725], ["Ga", 0.0029, 0.8361, 0.4708], ["Ga", 0.9998, 0.3337, 0.4743], ["N", 0.0, 0.5, 0.4606], ["N", 0.1667, 0.8333, 0.4606], ["N", 0.0, 0.0, 0.4606], ["N", 0.1667, 0.3333, 0.4606], ["N", 0.3333, 0.6667, 0.4606], ["N", 0.3333, 0.1667, 0.4606], ["N", 0.5, 0.5, 0.4606], ["N", 0.6667, 0.8333, 0.4606], ["N", 0.5, 0.0, 0.4606], ["N", 0.6667, 0.3333, 0.4606], ["N", 0.8333, 0.6667, 0.4606], ["N", 0.8333, 0.1667, 0.4606], ["Ga", 0.0, 0.5, 0.4243], ["Ga", 0.1667, 0.8333, 0.4243], ["Ga", 0.0, 0.0, 0.4243], ["Ga", 0.1667, 0.3333, 0.4243], ["Ga", 0.3333, 0.6667, 0.4243], ["Ga", 0.3333, 0.1667, 0.4243], ["Ga", 0.5, 0.5, 0.4243], ["Ga", 0.6667, 0.8333, 0.4243], ["Ga", 0.5, 0.0, 0.4243], ["Ga", 0.6667, 0.3333, 0.4243], ["Ga", 0.8333, 0.6667, 0.4243], ["Ga", 0.8333, 0.1667, 0.4243], ["N", 0.1667, 0.6667, 0.4124], ["N", 0.3333, 1.0, 0.4124], ["N", 0.1667, 0.1667, 0.4124], ["N", 0.3333, 0.5, 0.4124], ["N", 0.5, 0.8333, 0.4124], ["N", 0.5, 0.3333, 0.4124], ["N", 0.6667, 0.6667, 0.4124], ["N", 0.8333, 1.0, 0.4124], ["N", 0.6667, 0.1667, 0.4124], ["N", 0.8333, 0.5, 0.4124], ["N", 0.0, 0.8333, 0.4124], ["N", 1.0, 0.3333, 0.4124], ["Ga", 0.1667, 0.6667, 0.3761], ["Ga", 0.3333, 1.0, 0.3761], ["Ga", 0.1667, 0.1667, 0.3761], ["Ga", 0.3333, 0.5, 0.3761], ["Ga", 0.5, 0.8333, 0.3761], ["Ga", 0.5, 0.3333, 0.3761], ["Ga", 0.6667, 0.6667, 0.3761], ["Ga", 0.8333, 1.0, 0.3761], ["Ga", 0.6667, 0.1667, 0.3761], ["Ga", 0.8333, 0.5, 0.3761], ["Ga", 0.0, 0.8333, 0.3761], ["Ga", 1.0, 0.3333, 0.3761], ["N", 0.0, 0.5, 0.3642], ["N", 0.1667, 0.8333, 0.3642], ["N", 0.0, 0.0, 0.3642], ["N", 0.1667, 0.3333, 0.3642], ["N", 0.3333, 0.6667, 0.3642], ["N", 0.3333, 0.1667, 0.3642], ["N", 0.5, 0.5, 0.3642], ["N", 0.6667, 0.8333, 0.3642], ["N", 0.5, 0.0, 0.3642], ["N", 0.6667, 0.3333, 0.3642], ["N", 0.8333, 0.6667, 0.3642], ["N", 0.8333, 0.1667, 0.3642], ["Ga", 0.0, 0.5, 0.3279], ["Ga", 0.1667, 0.8333, 0.3279], ["Ga", 0.0, 0.0, 0.3279], ["Ga", 0.1667, 0.3333, 0.3279], ["Ga", 0.3333, 0.6667, 0.3279], ["Ga", 0.3333, 0.1667, 0.3279], ["Ga", 0.5, 0.5, 0.3279], ["Ga", 0.6667, 0.8333, 0.3279], ["Ga", 0.5, 0.0, 0.3279], ["Ga", 0.6667, 0.3333, 0.3279], ["Ga", 0.8333, 0.6667, 0.3279], ["Ga", 0.8333, 0.1667, 0.3279], ["N", 0.1667, 0.6667, 0.316], ["N", 0.3333, 1.0, 0.316], ["N", 0.1667, 0.1667, 0.316], ["N", 0.3333, 0.5, 0.316], ["N", 0.5, 0.8333, 0.316], ["N", 0.5, 0.3333, 0.316], ["N", 0.6667, 0.6667, 0.316], ["N", 0.8333, 1.0, 0.316], ["N", 0.6667, 0.1667, 0.316], ["N", 0.8333, 0.5, 0.316], ["N", 0.0, 0.8333, 0.316], ["N", 1.0, 0.3333, 0.316], ["H", 0.3333, 1.0, 0.2971], ["H", 0.1667, 0.1667, 0.2971], ["H", 0.3333, 0.5, 0.2971], ["H", 0.5, 0.8333, 0.2971], ["H", 0.6667, 0.6667, 0.2971], ["H", 0.6667, 0.1667, 0.2971], ["H", 0.8333, 0.5, 0.2971], ["H", 0.0, 0.8333, 0.2971], ["H", 1.0, 0.3333, 0.2971], ["Ga", 0.9847, 0.4863, 0.9972], ["Ga", 0.1704, 0.8433, 0.9995], ["Ga", 0.999, 0.997, 0.9994], ["Ga", 0.1704, 0.3345, 0.9968], ["Ga", 0.3433, 0.6691, 0.9994], ["Ga", 0.3383, 0.1696, 0.0054], ["Ga", 0.5075, 0.5079, 0.997], ["Ga", 0.6682, 0.8511, 0.0043], ["Ga", 0.5222, 0.0035, 0.0005], ["Ga", 0.6501, 0.3166, 0.9993], ["Ga", 0.8393, 0.6752, 0.001], ["Ga", 0.821, 0.1516, 0.0014], ["N", 0.1642, 0.665, 0.0087], ["N", 0.3466, 0.0038, 0.0109], ["N", 0.1676, 0.1652, 0.0109], ["N", 0.3364, 0.4992, 0.0109], ["N", 0.495, 0.8318, 0.0148], ["N", 0.4996, 0.3399, 0.0125], ["N", 0.6706, 0.6782, 0.0111], ["N", 0.8436, 0.0031, 0.0145], ["N", 0.6705, 0.1716, 0.0144], ["N", 0.8219, 0.495, 0.0105], ["N", 0.0067, 0.8383, 0.0132], ["N", 0.9964, 0.3252, 0.0099], ["Ga", 0.166, 0.6657, 0.0464], ["Ga", 0.3352, 0.9988, 0.0482], ["Ga", 0.1648, 0.1668, 0.0479], ["Ga", 0.3341, 0.4997, 0.0471], ["Ga", 0.4982, 0.8325, 0.0497], ["Ga", 0.5019, 0.3364, 0.0486], ["Ga", 0.6667, 0.6673, 0.0477], ["Ga", 0.8354, 0.001, 0.0496], ["Ga", 0.6673, 0.1677, 0.0494], ["Ga", 0.8319, 0.4987, 0.0471], ["Ga", 0.0008, 0.8343, 0.0485], ["Ga", 0.9998, 0.3325, 0.0469], ["N", 0.0, 0.5, 0.0601], ["N", 0.1667, 0.8333, 0.0601], ["N", 0.0, 0.0, 0.0601], ["N", 0.1667, 0.3333, 0.0601], ["N", 0.3333, 0.6667, 0.0601], ["N", 0.3333, 0.1667, 0.0601], ["N", 0.5, 0.5, 0.0601], ["N", 0.6667, 0.8333, 0.0601], ["N", 0.5, 0.0, 0.0601], ["N", 0.6667, 0.3333, 0.0601], ["N", 0.8333, 0.6667, 0.0601], ["N", 0.8333, 0.1667, 0.0601], ["Ga", 0.0, 0.5, 0.0964], ["Ga", 0.1667, 0.8333, 0.0964], ["Ga", 0.0, 0.0, 0.0964], ["Ga", 0.1667, 0.3333, 0.0964], ["Ga", 0.3333, 0.6667, 0.0964], ["Ga", 0.3333, 0.1667, 0.0964], ["Ga", 0.5, 0.5, 0.0964], ["Ga", 0.6667, 0.8333, 0.0964], ["Ga", 0.5, 0.0, 0.0964], ["Ga", 0.6667, 0.3333, 0.0964], ["Ga", 0.8333, 0.6667, 0.0964], ["Ga", 0.8333, 0.1667, 0.0964], ["N", 0.1667, 0.6667, 0.1083], ["N", 0.3333, 1.0, 0.1083], ["N", 0.1667, 0.1667, 0.1083], ["N", 0.3333, 0.5, 0.1083], ["N", 0.5, 0.8333, 0.1083], ["N", 0.5, 0.3333, 0.1083], ["N", 0.6667, 0.6667, 0.1083], ["N", 0.8333, 1.0, 0.1083], ["N", 0.6667, 0.1667, 0.1083], ["N", 0.8333, 0.5, 0.1083], ["N", 0.0, 0.8333, 0.1083], ["N", 1.0, 0.3333, 0.1083], ["Ga", 0.1667, 0.6667, 0.1446], ["Ga", 0.3333, 1.0, 0.1446], ["Ga", 0.1667, 0.1667, 0.1446], ["Ga", 0.3333, 0.5, 0.1446], ["Ga", 0.5, 0.8333, 0.1446], ["Ga", 0.5, 0.3333, 0.1446], ["Ga", 0.6667, 0.6667, 0.1446], ["Ga", 0.8333, 1.0, 0.1446], ["Ga", 0.6667, 0.1667, 0.1446], ["Ga", 0.8333, 0.5, 0.1446], ["Ga", 0.0, 0.8333, 0.1446], ["Ga", 1.0, 0.3333, 0.1446], ["N", 0.0, 0.5, 0.1565], ["N", 0.1667, 0.8333, 0.1565], ["N", 0.0, 0.0, 0.1565], ["N", 0.1667, 0.3333, 0.1565], ["N", 0.3333, 0.6667, 0.1565], ["N", 0.3333, 0.1667, 0.1565], ["N", 0.5, 0.5, 0.1565], ["N", 0.6667, 0.8333, 0.1565], ["N", 0.5, 0.0, 0.1565], ["N", 0.6667, 0.3333, 0.1565], ["N", 0.8333, 0.6667, 0.1565], ["N", 0.8333, 0.1667, 0.1565], ["Ga", 0.0, 0.5, 0.1928], ["Ga", 0.1667, 0.8333, 0.1928], ["Ga", 0.0, 0.0, 0.1928], ["Ga", 0.1667, 0.3333, 0.1928], ["Ga", 0.3333, 0.6667, 0.1928], ["Ga", 0.3333, 0.1667, 0.1928], ["Ga", 0.5, 0.5, 0.1928], ["Ga", 0.6667, 0.8333, 0.1928], ["Ga", 0.5, 0.0, 0.1928], ["Ga", 0.6667, 0.3333, 0.1928], ["Ga", 0.8333, 0.6667, 0.1928], ["Ga", 0.8333, 0.1667, 0.1928], ["N", 0.1667, 0.6667, 0.2047], ["N", 0.3333, 1.0, 0.2047], ["N", 0.1667, 0.1667, 0.2047], ["N", 0.3333, 0.5, 0.2047], ["N", 0.5, 0.8333, 0.2047], ["N", 0.5, 0.3333, 0.2047], ["N", 0.6667, 0.6667, 0.2047], ["N", 0.8333, 1.0, 0.2047], ["N", 0.6667, 0.1667, 0.2047], ["N", 0.8333, 0.5, 0.2047], ["N", 0.0, 0.8333, 0.2047], ["N", 1.0, 0.3333, 0.2047], ["H", 0.3333, 1.0, 0.2236], ["H", 0.1667, 0.1667, 0.2236], ["H", 0.3333, 0.5, 0.2236], ["H", 0.5, 0.8333, 0.2236], ["H", 0.6667, 0.6667, 0.2236], ["H", 0.6667, 0.1667, 0.2236], ["H", 0.8333, 0.5, 0.2236], ["H", 0.0, 0.8333, 0.2236], ["H", 1.0, 0.3333, 0.2236], ["O", 0.6318, 0.543, 0.8507], ["O", 0.0477, 0.6186, 0.8721], ["O", 0.2771, 0.1612, 0.6746], ["O", 0.8, 0.1278, 0.5567], ["Sr", 0.7004, 0.5936, 0.7251], ["O", 0.76, 0.703, 0.8092], ["Sr", 0.3695, 0.1984, 0.7761], ["Sr", 0.4357, 0.7005, 0.6284], ["O", 0.6178, 0.8219, 0.6603], ["O", 0.5457, 0.6941, 0.908], ["O", 0.8169, 0.4723, 0.9087], ["O", 0.6686, 0.3285, 0.557], ["O", 0.8842, 0.8227, 0.8634], ["O", 0.9602, 0.9791, 0.966], ["Sr", 0.6202, 0.8526, 0.5646], ["O", 0.2684, 0.8643, 0.66], ["Sr", 0.7863, 0.5753, 0.5657], ["Sr", 0.4267, 0.5697, 0.7749], ["O", 0.5651, 0.6344, 0.6984], ["O", 0.1107, 0.846, 0.8251], ["O", 0.0076, 0.5579, 0.5556], ["O", 0.1697, 0.7177, 0.7071], ["O", 0.7964, 0.0054, 0.8116], ["Nb", 0.2946, 0.9884, 0.8283], ["Sr", 0.0253, 0.9127, 0.7422], ["O", 0.4258, 0.5074, 0.8196], ["O", 0.326, 0.6825, 0.7521], ["Sr", 0.7094, 0.6148, 0.8931], ["Nb", 0.1388, 0.3063, 0.7338], ["Sr", 0.3268, 0.0109, 0.7024], ["Sr", 0.7457, 0.4785, 0.9508], ["O", 0.5346, 0.9928, 0.7065], ["O", 0.0139, 0.2034, 0.6092], ["Sr", 0.8217, 0.0083, 0.6282], ["O", 0.6828, 0.7134, 0.7618], ["O", 0.8457, 0.807, 0.922], ["Sr", 0.2217, 0.7568, 0.5766], ["O", 0.3481, 0.938, 0.9025], ["O", 0.7889, 0.5591, 0.6064], ["Nb", 0.7729, 0.5954, 0.7803], ["Sr", 0.3762, 0.7432, 0.8847], ["O", 0.6103, 0.0451, 0.8771], ["O", 0.9991, 0.3507, 0.7388], ["O", 0.0144, 0.5668, 0.6576], ["O", 0.1814, 0.8906, 0.966], ["O", 0.2597, 0.1371, 0.8161], ["O", 0.1364, 0.9072, 0.6042], ["O", 0.031, 0.12, 0.7233], ["Nb", 0.1765, 0.6837, 0.6732], ["O", 0.2927, 0.6088, 0.6684], ["O", 0.3934, 0.7019, 0.9666], ["O", 0.8853, 0.8606, 0.6518], ["O", 0.4677, 0.9623, 0.5549], ["Sr", 0.0194, 0.169, 0.935], ["O", 0.5499, 0.5216, 0.9641], ["Nb", 0.0103, 0.5257, 0.9019], ["Sr", 0.788, 0.107, 0.7186], ["Sr", 0.1214, 0.4013, 0.6358], ["Sr", 0.4229, 0.7233, 0.7102], ["O", 0.3549, 0.892, 0.8514], ["O", 0.541, 0.1679, 0.6289], ["Sr", 0.296, 0.0625, 0.6345], ["Sr", 0.1729, 0.6746, 0.9532], ["O", 0.6884, 0.5713, 0.6632], ["O", 0.5633, 0.7696, 0.8528], ["O", 0.8809, 0.7045, 0.9679], ["Sr", 0.3438, 0.4776, 0.5803], ["Sr", 0.0819, 0.5924, 0.7488], ["Sr", 0.6058, 0.1324, 0.5842], ["O", 0.5646, 0.7748, 0.8009], ["O", 0.2497, 0.4146, 0.7087], ["O", 0.8451, 0.1222, 0.6717], ["O", 0.2735, 0.0718, 0.8636], ["O", 0.9689, 0.3427, 0.8987], ["O", 0.5097, 0.2255, 0.8996], ["O", 0.5806, 0.2413, 0.9679], ["O", 0.1628, 0.2979, 0.5559], ["O", 0.8669, 0.5295, 0.7979], ["O", 0.6059, 0.9087, 0.6057], ["Sr", 0.0745, 0.0476, 0.5776], ["O", 0.404, 0.9982, 0.8002], ["Sr", 0.3698, 0.5209, 0.939], ["Sr", 0.3963, 0.424, 0.6743], ["O", 0.8988, 0.6576, 0.7524], ["Sr", 0.6029, 0.044, 0.6617], ["Nb", 0.4542, 0.0771, 0.8772], ["O", 0.1871, 0.3332, 0.9635], ["Sr", 0.9943, 0.984, 0.824], ["O", 0.7844, 0.0421, 0.9225], ["Nb", 0.7248, 0.7468, 0.6737], ["Sr", 0.023, 0.0595, 0.6797], ["Sr", 0.3647, 0.0865, 0.9383], ["Nb", 0.7451, 0.8945, 0.7822], ["O", 0.1957, 0.9925, 0.5444], ["O", 0.6953, 0.9875, 0.7591], ["O", 0.6705, 0.9971, 0.9798], ["Sr", 0.4116, 0.3138, 0.8463], ["O", 0.5091, 0.163, 0.8431], ["O", 0.8485, 0.8202, 0.7022], ["Sr", 0.4405, 0.9257, 0.7604], ["O", 0.2816, 0.0139, 0.7453], ["Sr", 0.7298, 0.2121, 0.9126], ["Sr", 0.9872, 0.3411, 0.575], ["Sr", 0.6669, 0.8356, 0.946], ["Nb", 0.5897, 0.6593, 0.8302], ["Sr", 0.5981, 0.4131, 0.6279], ["O", 0.3577, 0.6666, 0.556], ["O", 0.3903, 0.4546, 0.629], ["Sr", 0.7478, 0.9169, 0.8854], ["O", 0.8812, 0.8818, 0.5504], ["O", 0.5527, 0.5525, 0.5555], ["Sr", 0.1011, 0.8724, 0.8855], ["O", 0.9331, 0.9372, 0.7789], ["O", 0.0361, 0.7193, 0.9238], ["O", 0.6085, 0.4407, 0.769], ["O", 0.2093, 0.574, 0.6055], ["O", 0.1266, 0.0177, 0.9251], ["Nb", 0.9965, 0.849, 0.9429], ["Sr", 0.9657, 0.7195, 0.6298], ["Sr", 0.8997, 0.6316, 0.839], ["O", 0.1963, 0.5853, 0.9146], ["O", 0.2529, 0.3266, 0.7607], ["O", 0.9557, 0.4672, 0.964], ["Sr", 0.5872, 0.9874, 0.8296]]}, "definitions": "The barrier for holes is the channel's valence edge less the insulator's, and that for electrons is the insulator's conduction edge less the channel's. By our own rule, the glass's valence edge passes over one filled level for every 20 anions, which in oxides usually puts it 0.2 to 0.7 eV under the highest, and with nitrogen can put it further. Its conduction edge passes over up to as many empty levels that are spread over fewer than ten atoms.", "run_times": ["r²SCAN and HSE06 on the channel's crystal (4 atoms): 11 s on 16 vCPUs (Intel Xeon).", "melt, quench and vibrations of the glass with PET-MAD, 6 runs (92 atoms): 644 to 1,434 s each on 4 vCPUs (AMD EPYC, Intel Xeon).", "r²SCAN relaxation of the glass in the DFT code, 6 runs (92 atoms): 172 to 766 s each on 16 vCPUs (AMD EPYC, Intel Xeon).", "levels of the glass in the DFT code, once with HSE06 and twice with dielectric-dependent PBE0, 6 runs (92 atoms): 350 to 508 s each on 16 vCPUs (AMD EPYC, Intel Xeon).", "melt and quench of the insulator on the channel with PET-MAD, 10 runs (292 atoms): 1,254 to 6,199 s each on 16 vCPUs (AMD EPYC).", "r²SCAN relaxation of the stack in the DFT code, 10 runs (382 atoms): 748 to 1,547 s each on 16 vCPUs (Intel Xeon)."]}